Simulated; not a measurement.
{"material": "Ta(110) on AlF₃(10−10) (rhombohedral trifluoride structure)", "family": "metal films on oxides and halides", "design": {"metal": "Ta(110)", "substrate": "AlF3(10-10)"}, "interface": "Ta(110) on AlF₃(10−10) (rhombohedral trifluoride structure)", "metal_structure": "bcc", "model": "A clean film on a clean face, at 0 K. It is strained to a common cell with at least six of its atoms to a layer, and never to a smaller one or a multiple of that, even where the two lattices match, so it usually meets the face at many different sites. The work of adhesion is the work to part them, or twice the metal's surface energy if that is less. The contact angle follows from it by the Young–Dupré equation.", "method": "r²SCAN+rVV10 with PAW at 450 eV, in the DFT code. The learned potential PET-MAD searched for the face's reconstruction and the film's placing, and DFT relaxed the lowest that it found, with the ceramic's lower half held and the film's outer layers rigid. There is no dipole correction. Each material's crystal and surface energy, and an insulator's band edges, were calculated once beforehand, and aren't among this design's timed runs.", "check_against_measurements": {"summary": "The work of adhesion was compared with published wetting, mostly read at second hand (Harding 1970, Ogino 1973, Li 1992, Gladkikh 2015, and others). Nearly all is of liquid drops, whose works were divided by 0.78, the median ratio of the liquids' measured tensions to the calculated surface energies. On 46 pairs, changes were 0.73 J/m² off, against 0.84 for predicting none, but changes of substrate alone were no better than predicting none, and Fe, Co and Ni on silica came out about 1 J/m² too low. So the least change is supported only for a change of metal. A single contact angle, fitted to all pairs, does better, at 0.60. Pairs that reacted in the laboratory were left out, though some are allowed here, such as Ti on MgO. The angle was not scored, and the height and the barrier are unchecked. Three pairs that were found later, on Y₂O₃ and BaTiO₃, were missed by 0.4 to 0.6 J/m², and leave those figures nearly as they are. Only 16 of the listed crystals were compared, so the rest are unchecked, as are films of Sb, Bi and compounds.", "properties": {"work of adhesion": {"bar": "missed, with an error in a change of 0.73 J/m² where at most 0.45 was allowed, and 73% of signs right where 80% were needed", "least_change_taken_as_resolved": "0.8 J/m²"}}, "failed": {"a work of adhesion's change between two substrates": "an error in a change of 0.68 J/m², against a bar of 0.45 and 0.60 for predicting no change"}}, "work_of_adhesion_J_per_m2": 1.29, "work_to_part_J_per_m2": 1.29, "work_to_part_before_sides_relax_J_per_m2": 2.76, "work_to_part_by_PET_MAD_J_per_m2": 0.99, "contact_angle_degrees": 123, "metal_surface_energy_J_per_m2": 2.86, "ceramic_surface_energy_mean_of_both_faces_J_per_m2": 1.28, "first_layer_above_highest_ceramic_atom_angstrom": 1.9, "first_layer_to_nearest_ceramic_atom": {"Ta–F": {"least_angstrom": 2.08, "mean_angstrom": 2.61}, "Ta–Al": {"least_angstrom": 2.9, "mean_angstrom": 3.17}}, "in_the_top_angstrom_of_a_cell_of_the_bare_face": "2 F", "area_angstrom2": 60.0, "film_principal_strains": [0.0303, -0.0524], "angle_as_laid_between_film_shortest_in_plane_bond_and_face_shortest_repeat_degrees": 33.0, "k_mesh": [5, 2, 1], "electron_barrier_with_HSE06_edges_eV": 3.32, "ceramic_HSE06_gap_on_its_mesh_eV": 10.71, "barrier_range_over_the_middle_atoms_eV": 1.34, "barrier_definition": "The bulk's HSE06 conduction edge, lined up on the electrostatic potential at the slab's middle atoms, less the slab's r²SCAN+rVV10 Fermi level. The range is the span of those atoms' line-ups. That span is between single sites of a thin, relaxed slab, and isn't the mean's error. In 173 test designs the innermost atoms alone moved the mean by at most about 0.25 eV.", "bulk_HSE06_and_r2SCAN_edges_seconds_on_16_CPUs": 45, "crystals": ["AlF₃ is indexed in R-3c, with a = 4.802 Å, c = 12.491 Å, as DFT relaxed it. It started from the Crystallography Open Database's entry 1000467, which PET-MAD relaxed first."], "structure_relaxed_by_PET_MAD": {"cell_angstrom": [[-1.723, 4.482, 0.0], [-11.66, -4.482, 0.0], [0.0, 0.0, 28.634]], "elements": ["F", "F", "F", "Al", "Al", "F", "F", "F", "F", "F", "F", "Al", "Al", "F", "F", "F", "F", "F", "F", "Al", "Al", "F", "F", "F", "F", "F", "F", "Al", "Al", "F", "F", "F", "F", "F", "F", "Al", "Al", "F", "F", "F", "F", "F", "F", "Al", "Al", "F", "F", "F", "Ta", "Ta", "Ta", "Ta", "Ta", "Ta", "Ta", "Ta", "Ta", "Ta", "Ta", "Ta", "Ta", "Ta", "Ta", "Ta", "Ta", "Ta", "Ta", "Ta", "Ta", "Ta", "Ta", "Ta", "Ta", "Ta", "Ta", "Ta", "Ta", "Ta", "Ta", "Ta"], "positions_angstrom": [[-9.545, -3.097, 5.5], [-5.054, 2.615, 5.503], [-7.877, 0.176, 6.797], [-4.026, -1.445, 6.904], [-11.508, 0.614, 6.903], [-1.625, 1.316, 6.797], [-11.884, -1.04, 6.922], [-5.413, -0.468, 6.921], [-6.192, 1.727, 7.905], [-10.993, -3.19, 7.902], [-3.051, -0.632, 8.058], [-0.953, 2.166, 8.077], [-6.809, -0.006, 8.078], [-10.241, 0.665, 8.059], [-7.124, -1.751, 8.369], [-2.355, 3.25, 8.37], [-1.512, 0.986, 9.309], [-8.015, 0.495, 9.309], [-11.724, -1.414, 9.477], [-7.773, -2.988, 9.477], [-1.943, -0.747, 9.477], [-5.545, -0.08, 9.477], [-4.12, 2.014, 9.749], [-9.263, -2.014, 9.749], [-10.158, 0.227, 10.598], [-3.276, -0.248, 10.588], [-6.998, -2.13, 10.859], [-4.758, 0.738, 10.849], [-10.596, -1.5, 10.861], [-2.534, 3.664, 10.87], [-10.996, -3.226, 11.236], [-6.205, 1.766, 11.164], [-5.384, -0.509, 11.978], [-11.932, -1.034, 11.972], [-3.998, 1.471, 12.328], [-11.662, -4.529, 12.27], [-7.558, 2.275, 12.22], [-9.533, -1.538, 12.36], [-7.969, 0.546, 12.45], [-1.453, 0.97, 12.651], [-2.516, 3.151, 13.248], [-7.194, -1.643, 13.274], [-10.887, -4.039, 13.832], [-8.65, -0.632, 13.613], [-2.844, 1.441, 13.693], [-6.596, 2.19, 13.757], [-3.274, -0.285, 14.127], [-9.984, 0.573, 13.878], [-3.762, 3.347, 16.008], [-6.091, 5.024, 16.093], [-6.709, 2.12, 15.811], [-8.999, 3.866, 16.194], [-9.605, 1.072, 15.921], [-11.956, 2.798, 16.233], [-12.594, 0.069, 15.865], [-3.156, 6.244, 16.258], [-2.338, 3.924, 18.374], [-4.669, 5.589, 18.384], [-5.233, 2.774, 18.321], [-7.533, 4.46, 18.406], [-8.128, 1.643, 18.357], [-10.464, 3.342, 18.398], [-11.06, 0.557, 18.358], [-13.381, 2.248, 18.456], [-3.777, 3.351, 20.804], [-6.096, 5.032, 20.804], [-6.692, 2.231, 20.804], [-9.011, 3.912, 20.804], [-9.607, 1.11, 20.804], [-11.926, 2.791, 20.804], [-12.522, -0.01, 20.804], [-3.181, 6.152, 20.804], [-2.319, 3.912, 23.134], [-4.638, 5.592, 23.134], [-5.234, 2.791, 23.134], [-7.553, 4.472, 23.134], [-8.149, 1.67, 23.134], [-10.468, 3.351, 23.134], [-11.064, 0.55, 23.134], [-13.383, 2.231, 23.134]]}, "structure_relaxed_by_DFT": {"cell_angstrom": [[-1.723, 4.482, 0.0], [-11.66, -4.482, 0.0], [0.0, 0.0, 28.634]], "elements": ["F", "F", "F", "Al", "Al", "F", "F", "F", "F", "F", "F", "Al", "Al", "F", "F", "F", "F", "F", "F", "Al", "Al", "F", "F", "F", "F", "F", "F", "Al", "Al", "F", "F", "F", "F", "F", "F", "Al", "Al", "F", "F", "F", "F", "F", "F", "Al", "Al", "F", "F", "F", "Ta", "Ta", "Ta", "Ta", "Ta", "Ta", "Ta", "Ta", "Ta", "Ta", "Ta", "Ta", "Ta", "Ta", "Ta", "Ta", "Ta", "Ta", "Ta", "Ta", "Ta", "Ta", "Ta", "Ta", "Ta", "Ta", "Ta", "Ta", "Ta", "Ta", "Ta", "Ta"], "positions_angstrom": [[-9.545, -3.097, 5.5], [-5.054, 2.615, 5.503], [-7.877, 0.176, 6.797], [-4.026, -1.445, 6.904], [-11.508, 0.614, 6.903], [-1.625, 1.316, 6.797], [-11.884, -1.04, 6.922], [-5.413, -0.468, 6.921], [-6.192, 1.727, 7.905], [-10.993, -3.19, 7.902], [-3.051, -0.632, 8.058], [-0.953, 2.166, 8.077], [-6.809, -0.006, 8.078], [-10.241, 0.665, 8.059], [-7.124, -1.751, 8.369], [-2.355, 3.25, 8.37], [-1.512, 0.986, 9.309], [-8.015, 0.495, 9.309], [-11.724, -1.414, 9.477], [-7.773, -2.988, 9.477], [-1.943, -0.747, 9.477], [-5.545, -0.08, 9.477], [-4.12, 2.014, 9.749], [-9.263, -2.014, 9.749], [-10.156, 0.227, 10.58], [-3.279, -0.243, 10.572], [-6.992, -2.127, 10.839], [-4.762, 0.74, 10.866], [-10.598, -1.494, 10.88], [-2.522, 3.666, 10.84], [-11.021, -3.214, 11.201], [-6.221, 1.755, 11.133], [-5.382, -0.518, 11.97], [-11.933, -1.003, 11.961], [-4.004, 1.483, 12.317], [-11.682, -4.508, 12.253], [-7.562, 2.264, 12.219], [-9.521, -1.543, 12.342], [-8.002, 0.542, 12.417], [-1.496, 0.963, 12.602], [-2.507, 3.166, 13.218], [-7.187, -1.648, 13.268], [-10.912, -3.93, 13.761], [-8.649, -0.616, 13.616], [-2.84, 1.462, 13.694], [-6.543, 2.139, 13.691], [-3.318, -0.257, 14.12], [-10.04, 0.503, 13.866], [-3.719, 3.306, 16.033], [-6.083, 4.961, 16.036], [-6.679, 1.994, 15.766], [-8.956, 3.747, 16.139], [-9.558, 0.994, 15.941], [-11.942, 2.79, 16.221], [-12.609, 0.08, 15.791], [-3.137, 6.256, 16.251], [-2.342, 3.886, 18.362], [-4.674, 5.549, 18.377], [-5.234, 2.73, 18.301], [-7.527, 4.41, 18.392], [-8.107, 1.585, 18.359], [-10.43, 3.296, 18.399], [-11.038, 0.52, 18.326], [-13.363, 2.202, 18.457], [-3.767, 3.305, 20.747], [-6.086, 4.985, 20.747], [-6.682, 2.184, 20.747], [-9.001, 3.865, 20.747], [-9.597, 1.064, 20.747], [-11.916, 2.744, 20.747], [-12.512, -0.057, 20.747], [-3.171, 6.106, 20.747], [-2.31, 3.865, 23.078], [-4.629, 5.546, 23.078], [-5.225, 2.744, 23.078], [-7.544, 4.425, 23.078], [-8.14, 1.624, 23.078], [-10.458, 3.305, 23.078], [-11.054, 0.503, 23.078], [-13.373, 2.184, 23.078]]}, "run_times": ["search of a film's placings with PET-MAD (80 atoms): 118 s on 16 vCPUs (AMD EPYC).", "r²SCAN+rVV10 relaxation of a slab, 5 runs (32 to 80 atoms): 43 to 492 s each on 16 vCPUs (AMD EPYC, Intel Xeon).", "r²SCAN+rVV10 levels of a slab (80 atoms): 46 s on 16 vCPUs (Intel Xeon)."]}